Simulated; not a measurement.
{"formula": "C14H14N4O6", "space_group": "P-1", "property": "relaxed structure and formation energy", "method": {"name": "r²SCAN+rVV10", "program": "dft", "known_error": "On molecular and organic crystals with hydrogen in our tests, none with a Hubbard U, it put 14 formation energies 0.1 eV per atom below their measured enthalpies, and made volumes 5% too small, on average. Its competing phases and elements may have used any of our builds. Put on one zero, their energies agreed within 0.13 meV per atom in nine of ten, but about one magnetic run in fifty ended in another state."}, "notes": ["The hull is built from a list of measured and predicted phases of these elements, in the same method. Most of those were relaxed by a learned potential and then loosely by DFT, which in a few left the potential's cell as it was.", "The formation energy leaves out zero-point energy, which matters with so much hydrogen.", "The cohesive energy is relative to free atoms, and not to free molecules.", "An organic compound can lie far above the hull and still keep, since its bonds change only over high barriers.", "The groups are judged by their atoms' distances, and leave out bonds to metals.", "A label such as C1 counts that element's sites, in the structure's order.", "The formation energy is relative to graphite, H₂ molecules, O₂ molecules and N₂ molecules.", "Our list of phases has no other structure of this formula, so none was compared."], "caution": "Some of these results are doubtful; see the notes after them.", "values": {"formation_energy_eV_per_atom": -0.143, "energy_above_hull_meV_per_atom": 429, "cohesive_energy_eV_per_atom": 4.8, "band_gap_eV": 1.49, "gap_is_direct": true, "least_direct_gap_eV": 1.49, "density_g_per_cm3": 1.63, "volume_Å3_per_atom": 8.95, "magnetic_order": "none", "covalent_groups_of_non_metals_per_formula_unit": {"C10H6N4O4": 1, "C4H8O2": 1}, "dimensions_of_bonding": 0, "is_polar": false, "nearest_neighbours_Å": {"C–H": 1.08, "O–N": 1.23, "C–N": 1.33, "C–O": 1.43}, "neighbours": {"C1 and C3": "1 H at 1.08 Å and 2 C at 1.38 to 1.40 Å (C–C–C 118 to 119°)", "C2 and C4": "1 N at 1.34 to 1.45 Å and 2 C at 1.39 to 1.48 Å", "C5": "1 H at 1.08 Å, 1 N at 1.33 Å and 1 C at 1.39 Å (N–C–C 122°)", "C6 and C7": "2 H at 1.09 to 1.10 Å (109° apart), 1 O at 1.43 Å and 1 C at 1.51 Å (O–C–C 110 to 111°)", "H1, H2, H3, H4, H5, H6 and H7": "1 C at 1.08 to 1.10 Å", "O1 and O2": "1 N at 1.23 Å", "O3": "2 C at 1.43 Å (110° apart)", "N1": "2 C at 1.33 and 1.34 Å (119° apart)", "N2": "2 O at 1.23 Å (124° apart) and 1 C at 1.45 Å"}, "lowest_mixture_of_other_formulas": [{"formula": "NH4CH2O2N", "space_group": "Ibam", "share_of_atoms": 0.434, "formation_energy_eV_per_atom": -0.731, "structure_is_from": "the Materials Project"}, {"formula": "C", "share_of_atoms": 0.303}, {"formula": "NH4HCO3", "space_group": "Pccn", "share_of_atoms": 0.263, "formation_energy_eV_per_atom": -0.965, "structure_is_from": "the Materials Project"}], "energy_above_that_mixture_meV_per_atom": 429}, "measured": ["Measured at 150 K: a = 6.494 Å, b = 6.576 Å, c = 9.366 Å, α = 85.20°, β = 87.91° and γ = 66.00° (Murray et al., Dalton transactions, 2012; COD 7017787). The relaxed volume is 6.6% smaller. In the measured cell, the relaxed fractional coordinates put the farthest atom 0.58 Å from its measured place.", "Measured: volume 9.09 Å³/atom (100 K, diffraction).", "Measured: volume 9.12 Å³/atom (100 K, diffraction).", "Measured: volume 9.58 Å³/atom (150 K, diffraction)."], "structure": {"cell": {"a": 6.405, "b": 6.596, "c": 8.953, "alpha": 89.12, "beta": 85.43, "gamma": 64.46}, "sites": [["C", "2i", 0.0415, 0.161, 0.2564], ["C", "2i", 0.0273, 0.5822, 0.5394], ["C", "2i", 0.0989, 0.3132, 0.3265], ["C", "2i", 0.137, 0.8815, 0.6749], ["C", "2i", 0.2562, 0.7705, 0.5419], ["C", "2i", 0.4, 0.3506, -0.0048], ["C", "2i", 0.5085, 0.5723, 0.144], ["H", "2i", 0.1292, 0.0782, 0.1509], ["H", "2i", 0.2395, 0.3507, 0.2805], ["H", "2i", 0.2142, 0.4604, 1.0202], ["H", "2i", 0.3267, 0.6881, 0.1743], ["H", "2i", 0.3969, 0.8029, 0.4893], ["H", "2i", 0.4222, 0.1786, -0.02], ["H", "2i", 0.3898, 0.4361, 0.7622], ["O", "2i", 0.09, 0.142, 0.8576], ["O", "2i", 0.3618, 0.0748, 0.6791], ["O", "2i", 0.525, 0.3524, 0.1197], ["N", "2i", 0.2019, 0.6233, 0.4755], ["N", "2i", 0.2012, 0.0433, 0.7422]], "relaxed_in": "r²SCAN+rVV10", "before_relaxation": {"source": "a measured one from the Crystallography Open Database", "space_group": "P-1", "cell": {"a": 6.494, "b": 6.576, "c": 9.366, "alpha": 85.2, "beta": 87.91, "gamma": 66}, "sites": [["C", "2i", 0.0213, 0.1865, 0.2702], ["C", "2i", 0.0314, 0.578, 0.5385], ["C", "2i", 0.0841, 0.332, 0.3377], ["C", "2i", 0.153, 0.8613, 0.6696], ["C", "2i", 0.2618, 0.7652, 0.547], ["C", "2i", 0.3868, 0.3605, 0.0008], ["C", "2i", 0.4747, 0.6097, 0.1244], ["H", "2i", 0.0953, 0.1218, 0.1856], ["H", "2i", 0.2031, 0.3698, 0.3005], ["H", "2i", 0.2283, 0.4691, 0.9879], ["H", "2i", 0.3185, 0.7248, 0.1147], ["H", "2i", 0.3821, 0.7998, 0.5085], ["H", "2i", 0.3897, 0.2084, 0.0056], ["H", "2i", 0.4616, 0.371, 0.7859], ["O", "2i", 0.1297, 0.0932, 0.847], ["O", "2i", 0.3739, 0.0608, 0.6773], ["O", "2i", 0.4722, 0.3929, 0.1312], ["N", "2i", 0.2018, 0.6249, 0.4814], ["N", "2i", 0.224, 0.016, 0.7361]]}}, "notes_on_the_results": {"notes": ["DFT reaches this structure both by itself and after a learned potential has taken the relaxation's first steps. No distortion of lower symmetry was looked for, except any that an order of spins or orbitals brings, so the crystal may be unstable against one.", "Its volume ends 7% smaller than in the measured structure from which it began. The calculation leaves out thermal and zero-point expansion.", "The strongest bonds, judged by their lengths, form separate C₁₀H₆O₄N₄ and C₄H₈O₂ groups, and the shortest contact between those is H–H at 2.16 Å. That joins two of one kind of part, and not parts of different kinds. Between atoms other than H it is O–N at 2.78 Å.", "No moments survive from a start with parallel spins.", "The band gap is direct, at the zone-boundary point k = (0.5, 0, 0.5). The valence bands are as high at the zone-boundary point k = (0.5, 0.5, 0.5), to within 0.01 eV. Here k is in the reciprocal axes of the conventional cell.", "In our tests on crystals of molecules, so narrow a gap in r²SCAN+rVV10 was typically 25 to 40% narrower than HSE06's, which may itself be too narrow."]}, "run_times": {"relaxation_and_ground_state": ["The learned potential PET-MAD, first guess at the structure, which DFT may not use (38 atoms): 34 s on 4 vCPUs (AMD EPYC).", "r²SCAN+rVV10 single point, 2 runs (38 atoms, 32 k-points, spin-polarised): 15 to 19 s each on 16 vCPUs (Intel Xeon).", "r²SCAN+rVV10 relaxation, 6 runs (38 atoms): from 6 s (18 k-points, 2 steps) to 51 s (32 k-points, 22 steps) on 16 vCPUs (Intel Xeon), summing to 2.6 min.", "r²SCAN+rVV10 single point with band energies, 2 runs (38 atoms, 32 k-points): 5 s (bands at 45 k-points) and 12 s (bands at 131 k-points) on 16 vCPUs (AMD EPYC).", "Together these used 57 vCPU-minutes."]}}